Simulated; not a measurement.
{"formula": "CaB2C2", "space_group": "I4/mcm", "property": "point defect", "of": {"defect": "P on C's site"}, "method": {"name": "HSE06 supercell at one k-point, with the atoms held where r²SCAN left them after a search in PBEsol, and corrected for its size", "program": "VASP 6.6.1, with our DFT code for the band gap and the permittivities, and pydefect 0.10.1 for the correction", "known_error": "Twenty donors' levels were 0.13 eV from measured ones on average, but the eight deeper than 0.1 eV were 0.3 off and the worst 1.2."}, "notes": ["Charges from +1 to −1 were calculated, in a supercell of 80 atoms whose images lie 10.6 Å apart. There, at one mean-value k-point, away from Γ, VASP relaxed eight defect structures with PBEsol, and then, with r²SCAN, the best at each charge that the defect held. A relaxation stops, often at its first step in the second functional, once it is predicted to gain under 4 meV more in the first or 8 meV in the second, and that gain is counted. One that runs out of steps may have up to 50 meV left. The size correction (after Kumagai and Oba) uses a static permittivity of 16 to 20 by axis.", "Only the nearest neighbours are listed, so longer bonds may be left out.", "A shallow level's depth isn't the hybrid's own, since the model takes its mass and permittivity from the study in r²SCAN."], "caution": "Some of these results are doubtful; see the notes after them.", "values": {"host_band_gap_eV": 1.0, "stable_charges": [1, 0], "transition_levels": [{"charges": "+1/0", "above_valence_band_eV": 0.97, "below_conduction_band_eV": 0.03, "kind": "shallow donor"}]}, "structure": {"cell": {"a": 5.346, "c": 7.391}, "sites": [["Ca", "4a", 0, 0, 0.25], ["B", "8h", 0.1385, 0.6385, 0], ["C", "8h", 0.3404, 0.8404, 0]], "relaxed_in": "r²SCAN", "starting_structure": "a calculated one from the Materials Project"}, "ground_state": {"method": "r²SCAN", "program": "our DFT code", "energy_above_hull_meV_per_atom": 0, "magnetic_order": "none"}, "notes_on_the_results": {"notes": ["VASP then ran HSE06 on two of the defect's structures and on the perfect cell, with the atoms held. Those are the states that were stable in r²SCAN or might become so, and the hybrid hasn't tested any other charge. The valence-band top is the perfect cell's highest level, moved by r²SCAN's step from its k-point to the true top, and the gap of 1.0 eV is HSE06's by our DFT code.", "As the Fermi level rises through the gap, the defect's charge goes from +1 to 0. (+1/0) is shallow: no deeper state of its electron was found, and a hydrogen-like model with a calculated band mass of 0.64 free-electron masses binds it by roughly 0.025 eV. No negative state was found to be stable in the gap.", "Counting from the valence-band top, the study from r²SCAN's energies, in the same gap, has (+1/0) shallow, about 0.025 eV from the conduction-band bottom by a hydrogen-like model.", "At a charge of +1, it has 3 B at 1.80 to 1.86 Å, where C had 3 B at 1.53 to 1.60 Å.", "In HSE06 some of the charge is in a band at a charge of 0, so that state is left out.", "At a charge of −1 the extra electrons spread widely from each of the search's usual starting structures that settled in PBEsol, whose conduction band lies too low. So four distorted starting structures were relaxed again at a k-point where that band lies 0.34 eV higher. None gave a settled structure with those electrons localised in the gap. A DX centre isn't ruled out.", "These further numbers aren't settled. A state at a charge of 0 isn't counted, since some of the charge is in a band. If it is counted, then by HSE06's own states, at +1 and 0, (+1/0) lies 0.08 eV inside the conduction band. The energy of so spread an electron depends on the cell. At its one k-point, the perfect crystal's lowest empty level lies 0.49 eV above the conduction-band bottom, and the electron gains up to 0.15 eV by exchange with itself.", "The remaining notes are on the crystal's structure and ground state.", "At its size, the gap in r²SCAN is typically 20 to 40% too narrow, by our tests, and can be under half the real one."]}, "run_times": {"this_property": ["Our DFT code, r²SCAN single point (10 atoms, 5×5×5 k-mesh): 6 s on 4 vCPUs (AMD EPYC).", "Our DFT code, HSE06 single point with band energies (10 atoms, 5×5×5 k-mesh, bands at 6 k-points): 40 s on 16 vCPUs (AMD EPYC).", "Our DFT code, r²SCAN single point with band energies (10 atoms, 6×6×6 k-mesh, bands at 4 k-points): 8 s on 4 vCPUs (AMD EPYC).", "Our DFT code, r²SCAN DFPT Γ-point phonons, permittivity and Born charges with their ground state (10 atoms, 192 k-points, 9×9×9 k-mesh for the density and further k-points of its own for the field's response): 22 s on 16 vCPUs (AMD EPYC).", "pydefect, finite-size charge corrections, 8 runs: 2 to 3 s each on 4 vCPUs (AMD EPYC), summing to 17 s.", "Its runs, timed or not, include those on the perfect crystal, and the semilocal search for the defect's structures."]}}